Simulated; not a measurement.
{"formula": "Cs2Pa3NpO12", "space_group": "R-3m", "property": "effective masses", "method": {"name": "r²SCAN without spin–orbit coupling or phonons, as the bare bands' conductivity masses, averaged over each edge's carriers at 300 K", "program": "The DFT code and BoltzTraP2 26.3.1"}, "notes": ["A carrier's mass is the harmonic mean over directions.", "The distance to the next band is the least at one k-point, among the states within 0.1 eV of the edge.", "A density-of-states mass gives the effective density of states at 300 K, and can lie under the conductivity mass where a band isn't parabolic.", "Values are capped at 50 mₑ. A heavier mass is only rough, and the interpolation's noise can make it far too light.", "In reality an actinide's 5f bands are much changed by spin–orbit coupling and by correlation, which are left out, so the figures for any edge that is made of them are only a rough guide.", "Coordinates of k are in the reciprocal axes of the conventional cell.", "The remaining notes are on the crystal's structure and ground state.", "Few compounds of Pa have been made, so a missing competing phase is likelier than usual.", "The ground state's two gaps alone don't show whether spin–orbit coupling has inverted the bands.", "Where empty 5f levels set the gap, that in r²SCAN can be far narrower than a hybrid functional's, and we haven't tested it against measurement.", "With spin–orbit coupling a gap in r²SCAN is usually too narrow, unless the bands are inverted, so it needn't be nearer the real one than the gap without."], "caution": "Some of these results are doubtful; see the notes after them.", "structure": {"cell": {"a": 7.985, "c": 19.739}, "sites": [["Cs", "6c", 0, 0, 0.3821], ["Pa", "9d", 0.5, 0, 0.5], ["Np", "3a", 0, 0, 0], ["O", "18h", 0.1193, 0.8807, 0.9419], ["O", "18h", 0.1276, 0.8724, 0.1904]], "relaxed_in": "r²SCAN", "starting_structure": "a calculated one from the Alexandria database"}, "values": {"electron_mass_mₑ": "over 50", "electron_masses_by_direction_mₑ": {"in the ab plane": "over 50", "along c": "over 50"}, "electron_density_of_states_mass_mₑ": 33, "effective_density_of_conduction_states_at_300_K_per_cm3": 4.8e+21, "conduction_bottom_at": "Γ", "distance_to_the_next_conduction_band_eV": 0.86, "hole_mass_mₑ": 2.2, "hole_masses_by_direction_mₑ": {"in the ab plane": 1.8, "along c": 3.6}, "hole_density_of_states_mass_mₑ": 2.1, "effective_density_of_valence_states_at_300_K_per_cm3": 7.4e+19, "valence_top_at": "zone-boundary point k = (0, 0, 1.5)", "distance_to_the_next_valence_band_eV": 0.16}, "ground_state": {"method": "r²SCAN", "program": "dft", "energy_above_hull_meV_per_atom": 27, "magnetic_order": "none"}, "notes_on_the_results": {"notes": ["The conduction band comes within 0.02 eV of its bottom at the zone-boundary point k = (0, 0, 1.5) too.", "Electrons, whose edge lies at Γ: 15000 mₑ in the ab plane and 4800 along c, with a harmonic mean of 8700. Their band comes within 0.02 eV of that edge at the zone-boundary point k = (0, 0, 1.5), where the gap counts as direct. Their density-of-states mass, with all bands and valleys, is 33.3 mₑ. At the edge's own wavevector, the next band lies 0.91 eV higher. Among the states within 0.1 eV of the edge, that vertical distance falls to about 0.86 eV.", "With spin–orbit coupling the conduction bottom is at the zone-boundary point k = (0, 0.5, 1), so the electrons' masses may differ from these.", "The gap of these bands, 1.08 eV, is well under HSE06's with spin–orbit coupling, 2.33, so their edges may be other states than the real ones, or have other shapes."], "on_the_method": {"known_error": "We have no test on bands as narrow as its electrons', whose masses depend strongly on the functional, and whose real carriers often hop as small polarons."}}, "run_times": {"this_property": ["r²SCAN single point with band energies, 2 runs (18 atoms, 3×3×3 k-mesh): 40 s (bands at 24 k-points) and 45 s (bands at 28 k-points) on 4 vCPUs (Intel Xeon).", "r²SCAN single point with band energies, 3 runs (18 atoms, 3×3×3 k-mesh): from 13 s (bands at 165 k-points) to 74 s (bands at 320 k-points) on 16 vCPUs, summing to 2.3 min.", "BoltzTraP2, band interpolation and Boltzmann transport (18 atoms, 6 bands, 177 irreducible k-points): 5 s on 4 vCPUs (AMD EPYC).", "Together these used 43 vCPU-minutes."]}}